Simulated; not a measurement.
{"formula": "Hf3Cu2In3", "space_group": "P-62m", "property": "Bader charges", "method": {"name": "r²SCAN, with Bader's analysis of the density", "program": "our DFT code", "known_error": "In our tests on over 100 crystals, our DFT code's and VASP's mean charges of an element differed by 0.01 e in the median, and by about 0.3 e at most, in perchlorates, where our DFT code's match a calculation with all the electrons."}, "notes": ["A Bader charge is not an oxidation state: in a salt it's usually smaller, and in an alloy it also counts how the atoms share the space.", "Our own script averages the atoms' charges, and gives any maximum of the density on a bond between two like atoms of a non-metal or metalloid to those atoms.", "Electrons between the atoms, as in an electride, count as an atom's unless the density has a maximum there.", "The values leave out spin–orbit coupling."], "structure": {"cell": {"a": 7.337, "c": 3.272}, "sites": [["Hf", "3f", 0.4121, 0, 0], ["Cu", "2d", "1/3", "2/3", 0.5], ["In", "3g", 0.761, 0, 0.5]], "relaxed_in": "r²SCAN", "starting_structure": "a calculated one from the Alexandria database"}, "values": {"mean_charges_e": {"Hf": 1.28, "Cu": -1.12, "In": -0.53}, "mean_basin_volumes_Å3": {"Hf": 16.1, "Cu": 17.4, "In": 23.2}}, "ground_state": {"method": "r²SCAN", "program": "our DFT code", "energy_above_hull_meV_per_atom": 35, "magnetic_order": "none"}, "run_times": {"this_property": ["Our DFT code, r²SCAN single point with Bader charges (8 atoms, 735 k-points): 46 s on 4 vCPUs (AMD EPYC)."]}}